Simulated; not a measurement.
{"material": "amorphous Ga₀.₈Mg₀.₂O₁.₄ on GaN", "family": "amorphous insulators on GaN and silicon carbide", "design": {"channel": "GaN", "host": "Ga", "guest": "Mg", "share": 0.2, "nitrogen": 0}, "what": "one cell of amorphous Ga₀.₈Mg₀.₂O₁.₄", "formula": "Ga40Mg10O70", "method": "Quenched from the melt with the learned potential PET-MAD, which also gave the vibrations, and relaxed with its cell in r²SCAN (our DFT code). The gap with vibrations is from one snapshot, so its difference from the gap at rest is noisy. A gap is at Γ. It passes over one filled level for every 20 anions, and up to as many empty ones that are spread over fewer than ten atoms. The optical permittivity is from r²SCAN in VASP.", "check_against_measurements": {"summary": "Barriers for holes were compared with 18 photoemission values from three groups, mostly of simple oxides on GaN. A change of insulator within one group's values was 0.63 eV off, against 1.03 eV for predicting no change, but among the metal oxides alone it was hardly better than predicting no change. Barriers for electrons failed the same check (1.6 eV off, no better than no change), and oxynitrides, the interface's own dipole and the other properties are unchecked.", "properties": {"barrier for holes": {"bar": "missed, with an error in a change of 0.63 eV, where 0.5 was allowed and predicting no change gives 1.03", "least_change_taken_as_resolved": "0.65 eV"}}, "failed": {"barrier for electrons": "an error in a change of 1.63 eV, against a bar of 0.50 and 1.60 for predicting no change"}}, "known_limit": "Against 12 measured cases on GaN and SiC, ten of this method's conduction edges were within about 0.8 eV, as often high as low. MgO's was about 3 eV too low, and that of an oxide of Al and Ti 1.5 eV too high. So a change in the barrier for electrons between insulators was no better than predicting none.", "caveats": ["By our own rule, a cell is partly crystallised if its cations' strongest Bragg peak is over half a perfect crystal's. Glassy ones have 0.15 to 0.4 of it, and some lie between.", "The hybrid's gaps of these glasses can miss those of real films by about 2 eV either way. Silica's is 9.9 eV against a measured 8.9 (Afanas'ev and Stesmans, 2000), and MgO's barriers on GaN are 2.3 eV for holes and 0.1 for electrons, against a measured 1.2 and 2.8 (Supardan and colleagues, 2019)."], "quench_ps": 14.7, "partly_crystallised": false, "density_g_cm3": 4.814, "optical_permittivity_zz": 3.365, "gap_ev": {"r2scan": 2.836, "hse06": 3.96, "dielectric_dependent_pbe0": 5.168, "dielectric_dependent_pbe0_with_vibrations": 4.915}, "cations": {"Ga": {"anions_around": 4.5, "median_bond_angstrom": 1.884}, "Mg": {"anions_around": 4.8, "median_bond_angstrom": 2.067}}, "largest_force_left_ev_angstrom": 0.038, "structure_from_learned_potential": {"lattice_angstrom": [[11.248, 0.0, 0.0], [0.0, 11.248, 0.0], [0.0, 0.0, 11.248]], "sites_fractional": [["O", 0.3021, 0.562, 0.3838], ["Ga", 0.4127, 0.6049, 0.2606], ["O", 0.3113, 0.0611, 0.9774], ["O", 0.004, 0.5287, 0.7848], ["Ga", 0.4434, 0.7823, 0.8113], ["O", 0.8769, 0.4381, 0.0107], ["Ga", 0.3767, 0.2086, 0.9554], ["Mg", 0.7176, 0.0048, 0.3176], ["O", 0.8293, 0.0101, 0.4726], ["Ga", 0.6276, 0.2522, 0.3596], ["O", 0.1956, 0.8093, 0.2765], ["O", 0.4398, 0.1998, 0.6245], ["O", 0.8149, 0.8913, 0.6915], ["Mg", 0.4103, 0.1287, 0.4489], ["O", 0.6311, 0.0502, 0.1096], ["O", 0.0234, 0.9927, 0.9398], ["O", 0.1994, 0.1495, 0.5798], ["O", 0.0079, 0.1939, 0.2986], ["Ga", 0.1855, 0.992, 0.5374], ["Ga", 0.7581, 0.9623, 0.0557], ["O", 0.9161, 0.1313, 0.749], ["O", 0.605, 0.8371, 0.512], ["O", 0.3246, 0.0858, 0.2983], ["O", 0.3873, 0.6276, 0.8423], ["O", 0.1186, 0.5569, 0.1881], ["Ga", 0.1703, 0.789, 0.6847], ["Ga", 0.9498, 0.1399, 0.9146], ["Mg", 0.0006, 0.3759, 0.3842], ["Ga", 0.8149, 0.748, 0.2391], ["Ga", 0.1743, 0.9892, 0.0127], ["O", 0.7803, 0.6432, 0.3755], ["Ga", 0.3943, 0.5428, 0.9789], ["O", 0.4252, 0.9177, 0.1823], ["Ga", 0.171, 0.3438, 0.9315], ["Ga", 0.7142, 0.4903, 0.0124], ["O", 0.9025, 0.1812, 0.0659], ["O", 0.6811, 0.8366, 0.2699], ["Ga", 0.0967, 0.6165, 0.8936], ["O", 0.9785, 0.7514, 0.2483], ["Ga", 0.3251, 0.9085, 0.3153], ["O", 0.3517, 0.9629, 0.4893], ["O", 0.3797, 0.4388, 0.2188], ["O", 0.9899, 0.5118, 0.5068], ["Ga", 0.7802, 0.2713, 0.62], ["O", 0.7723, 0.6099, 0.1438], ["Ga", 0.3258, 0.4005, 0.4058], ["O", 0.187, 0.7999, 0.5089], ["Ga", 0.4752, 0.0739, 0.199], ["O", 0.5576, 0.5309, 0.0544], ["Ga", 0.7815, 0.0381, 0.7545], ["Ga", 0.3794, 0.8162, 0.0647], ["O", 0.1861, 0.3455, 0.3358], ["O", 0.204, 0.5051, 0.9432], ["O", 0.0142, 0.6813, 0.0229], ["O", 0.0249, 0.2885, 0.8721], ["Ga", 0.6918, 0.5305, 0.7269], ["Ga", 0.2763, 0.2742, 0.6628], ["O", 0.5322, 0.949, 0.7053], ["O", 0.1233, 0.0391, 0.159], ["O", 0.0772, 0.9398, 0.6557], ["O", 0.4695, 0.2089, 0.1079], ["O", 0.4288, 0.6968, 0.5841], ["Ga", 0.6896, 0.7896, 0.6451], ["Mg", 0.3898, 0.556, 0.6846], ["O", 0.5673, 0.5958, 0.3195], ["O", 0.4044, 0.3784, 0.9842], ["O", 0.7922, 0.8275, 0.9786], ["Mg", 0.8136, 0.2975, 0.164], ["Mg", 0.042, 0.2047, 0.653], ["O", 0.5191, 0.1685, 0.874], ["Ga", 0.6329, 0.1681, 0.991], ["Ga", 0.2145, 0.4286, 0.1844], ["Ga", 0.512, 0.3747, 0.1205], ["O", 0.6754, 0.3194, 0.0328], ["O", 0.6667, 0.3208, 0.5095], ["O", 0.8537, 0.9681, 0.1921], ["O", 0.7726, 0.1839, 0.308], ["Mg", 0.9607, 0.8252, 0.9229], ["O", 0.5596, 0.0952, 0.3478], ["O", 0.1285, 0.3528, 0.6521], ["Ga", 0.2985, 0.6829, 0.4883], ["Ga", 0.4461, 0.8651, 0.589], ["O", 0.4137, 0.764, 0.3553], ["Ga", 0.9706, 0.0809, 0.1748], ["Ga", 0.0876, 0.506, 0.6398], ["O", 0.7658, 0.6393, 0.624], ["O", 0.7306, 0.5773, 0.8767], ["O", 0.2164, 0.827, 0.0339], ["Mg", 0.9462, 0.5445, 0.1365], ["O", 0.9195, 0.2533, 0.5291], ["O", 0.7581, 0.0691, 0.9162], ["O", 0.184, 0.2972, 0.091], ["O", 0.7971, 0.3897, 0.7338], ["O", 0.3212, 0.8526, 0.7227], ["O", 0.3479, 0.4081, 0.5802], ["O", 0.5495, 0.467, 0.6824], ["O", 0.8754, 0.4319, 0.2677], ["Ga", 0.9118, 0.412, 0.8535], ["Ga", 0.5131, 0.3492, 0.5736], ["Ga", 0.878, 0.6284, 0.5038], ["Ga", 0.5845, 0.7506, 0.3737], ["O", 0.4582, 0.3012, 0.4135], ["O", 0.6861, 0.1453, 0.6774], ["O", 0.273, 0.2617, 0.8287], ["O", 0.6344, 0.3753, 0.2475], ["O", 0.5976, 0.7322, 0.7636], ["O", 0.9502, 0.7745, 0.4972], ["O", 0.0615, 0.983, 0.4245], ["Ga", 0.9349, 0.9223, 0.5671], ["Ga", 0.5291, 0.1072, 0.725], ["O", 0.2098, 0.6155, 0.6412], ["O", 0.0805, 0.7559, 0.8132], ["Ga", 0.9013, 0.1402, 0.4092], ["Ga", 0.1272, 0.7226, 0.1461], ["Ga", 0.0637, 0.8218, 0.3782], ["Ga", 0.7201, 0.5174, 0.2815], ["Mg", 0.6575, 0.7299, 0.9315], ["Mg", 0.1845, 0.18, 0.2432], ["O", 0.3594, 0.6543, 0.1107], ["O", 0.501, 0.8184, 0.9599]]}, "structure_after_r2scan": {"lattice_angstrom": [[11.133, 0.027, -0.012], [0.027, 11.278, -0.1], [-0.012, -0.1, 11.407]], "sites_fractional": [["O", 0.3109, 0.5625, 0.3782], ["Ga", 0.4184, 0.5968, 0.2502], ["O", 0.3105, 0.0589, 0.9743], ["O", 0.9981, 0.5315, 0.7886], ["Ga", 0.4398, 0.7751, 0.8131], ["O", 0.8716, 0.4412, 0.0077], ["Ga", 0.3751, 0.2049, 0.9529], ["Mg", 0.7213, 0.0044, 0.3204], ["O", 0.8302, 0.0113, 0.4732], ["Ga", 0.6273, 0.253, 0.3593], ["O", 0.1969, 0.8098, 0.2771], ["O", 0.4398, 0.2042, 0.6241], ["O", 0.8153, 0.8939, 0.6892], ["Mg", 0.412, 0.1271, 0.4489], ["O", 0.6314, 0.0499, 0.1045], ["O", 0.0222, 0.9937, 0.9455], ["O", 0.1968, 0.1502, 0.5824], ["O", 0.0109, 0.1933, 0.3035], ["Ga", 0.1859, 0.9924, 0.541], ["Ga", 0.7641, 0.9652, 0.0554], ["O", 0.9227, 0.1273, 0.7533], ["O", 0.6054, 0.8351, 0.5123], ["O", 0.3251, 0.0853, 0.3011], ["O", 0.3917, 0.6202, 0.8405], ["O", 0.1188, 0.5577, 0.1875], ["Ga", 0.1711, 0.7817, 0.683], ["Ga", 0.9496, 0.1409, 0.9185], ["Mg", 0.0015, 0.3771, 0.3817], ["Ga", 0.8155, 0.7435, 0.2442], ["Ga", 0.1748, 0.989, 0.0152], ["O", 0.7813, 0.6394, 0.3772], ["Ga", 0.3913, 0.538, 0.9759], ["O", 0.4253, 0.9186, 0.1801], ["Ga", 0.1715, 0.3441, 0.9318], ["Ga", 0.7096, 0.4922, 0.0123], ["O", 0.9027, 0.182, 0.0702], ["O", 0.6839, 0.8363, 0.2749], ["Ga", 0.098, 0.6187, 0.8916], ["O", 0.9794, 0.7516, 0.2503], ["Ga", 0.3237, 0.9137, 0.311], ["O", 0.3502, 0.9622, 0.492], ["O", 0.3805, 0.434, 0.2142], ["O", 0.9881, 0.509, 0.5102], ["Ga", 0.7786, 0.2747, 0.6192], ["O", 0.7721, 0.6094, 0.1467], ["Ga", 0.3248, 0.4025, 0.4056], ["O", 0.1861, 0.788, 0.5073], ["Ga", 0.4782, 0.0731, 0.1965], ["O", 0.5532, 0.5262, 0.0605], ["Ga", 0.7844, 0.0403, 0.7545], ["Ga", 0.3796, 0.8135, 0.0657], ["O", 0.1855, 0.3489, 0.3331], ["O", 0.2045, 0.5054, 0.9428], ["O", 0.0152, 0.6809, 0.023], ["O", 0.0216, 0.2901, 0.8781], ["Ga", 0.6882, 0.5341, 0.7264], ["Ga", 0.2746, 0.2756, 0.6639], ["O", 0.5367, 0.9563, 0.6996], ["O", 0.1269, 0.0414, 0.1605], ["O", 0.0802, 0.9331, 0.6541], ["O", 0.4642, 0.2058, 0.1075], ["O", 0.4274, 0.698, 0.5802], ["Ga", 0.6896, 0.7923, 0.6443], ["Mg", 0.3806, 0.5596, 0.6775], ["O", 0.5689, 0.5964, 0.3168], ["O", 0.4037, 0.3739, 0.9811], ["O", 0.7941, 0.8303, 0.976], ["Mg", 0.809, 0.2956, 0.1671], ["Mg", 0.0408, 0.2061, 0.657], ["O", 0.5194, 0.1668, 0.8729], ["Ga", 0.6342, 0.1656, 0.9882], ["Ga", 0.2138, 0.4282, 0.1834], ["Ga", 0.5118, 0.3688, 0.1166], ["O", 0.6723, 0.3174, 0.0338], ["O", 0.6653, 0.3202, 0.5094], ["O", 0.8551, 0.9708, 0.1925], ["O", 0.7749, 0.184, 0.3116], ["Mg", 0.9644, 0.8263, 0.9255], ["O", 0.5609, 0.0952, 0.3447], ["O", 0.1253, 0.354, 0.6615], ["Ga", 0.3138, 0.696, 0.4661], ["Ga", 0.4457, 0.8671, 0.5941], ["O", 0.4165, 0.7696, 0.3503], ["Ga", 0.9724, 0.0833, 0.1773], ["Ga", 0.0828, 0.5061, 0.6452], ["O", 0.7663, 0.6406, 0.6266], ["O", 0.7169, 0.5773, 0.8782], ["O", 0.2151, 0.8275, 0.0381], ["Mg", 0.9464, 0.5438, 0.1327], ["O", 0.9194, 0.252, 0.5336], ["O", 0.7628, 0.0709, 0.9157], ["O", 0.1816, 0.2982, 0.0895], ["O", 0.7942, 0.3923, 0.7339], ["O", 0.3232, 0.8492, 0.7236], ["O", 0.3419, 0.4084, 0.5766], ["O", 0.546, 0.4722, 0.6762], ["O", 0.8776, 0.4307, 0.2645], ["Ga", 0.9095, 0.4131, 0.8536], ["Ga", 0.5101, 0.3518, 0.5714], ["Ga", 0.8773, 0.628, 0.5062], ["Ga", 0.5867, 0.7504, 0.3745], ["O", 0.457, 0.3006, 0.4129], ["O", 0.6899, 0.1504, 0.6811], ["O", 0.2707, 0.2581, 0.8276], ["O", 0.6353, 0.3725, 0.2477], ["O", 0.5966, 0.7376, 0.7611], ["O", 0.9464, 0.7745, 0.4951], ["O", 0.0634, 0.9798, 0.4278], ["Ga", 0.935, 0.9221, 0.5667], ["Ga", 0.5311, 0.1129, 0.7224], ["O", 0.2041, 0.613, 0.6576], ["O", 0.0843, 0.759, 0.8166], ["Ga", 0.9041, 0.1401, 0.4123], ["Ga", 0.1268, 0.7224, 0.1469], ["Ga", 0.0657, 0.8182, 0.3814], ["Ga", 0.7219, 0.5152, 0.2802], ["Mg", 0.6588, 0.7369, 0.9252], ["Mg", 0.187, 0.1824, 0.244], ["O", 0.3582, 0.6527, 0.1087], ["O", 0.4986, 0.8153, 0.9591]]}, "run_times": ["r²SCAN and HSE06 on the channel's crystal in our DFT code (4 atoms): 11 s on 16 vCPUs (Intel Xeon).", "melt, quench and vibrations of the glass with PET-MAD, 6 runs (120 atoms): 1,311 to 3,586 s each on 4 vCPUs (AMD EPYC, Intel Xeon).", "r²SCAN relaxation of the glass in our DFT code, 6 runs (120 atoms): 123 to 498 s each on 16 vCPUs (AMD EPYC, Intel Xeon).", "levels of the glass in our DFT code, once with HSE06 and twice with dielectric-dependent PBE0, 6 runs (120 atoms): 364 to 600 s each on 16 vCPUs (AMD EPYC).", "melt and quench of the insulator on the channel with PET-MAD, 10 runs (309 atoms): 1,534 to 2,349 s each on 16 vCPUs (AMD EPYC).", "r²SCAN relaxation of the stack in our DFT code, 10 runs (399 atoms): 363 to 916 s each on 16 vCPUs (Intel Xeon)."]}